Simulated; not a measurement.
{"material": "amorphous La₇₅Y₁₃Al₁₂ oxide", "family": "amorphous high-κ oxides", "design": {"base": "La", "second": "Y", "second_percent": 13, "third": "Al", "third_percent": 12, "fourth": null, "fourth_percent": 0, "nitrogen": 0}, "nominal_atomic_percent": {"Al": 4.8, "La": 30.0, "O": 60.0, "Y": 5.2}, "method": "One cell of this glass, which learned potentials quenched from the melt and DFT then relaxed. One cell's values scatter about the glass's. Springs kept the hot anions from pairing. So fast a quench leaves more disorder than a real glass has, and the composition may really crystallise or unmix. VASP then calculated the cells in r²SCAN+rVV10 at one k-point, without spin. A cell counts as relaxed if no force is over 0.15 eV/Å. A learned potential proposes how the ions follow a strain or a field, and directions in which it slides are pinned. That can leave one cell's modulus a fifth too high. The moduli are Voigt's averages, an upper bound. Neighbours are counted within 1.32 times the cation's usual distance to its three nearest anions, and their means are over the cations. The mean bond length averages each kind of bond's median. The formation energy is from the elements' crystals and molecules, whose runs had their own cutoff and k-meshes, with no correction. The electrons' responses are plain r²SCAN's. The spectrum is of independent electrons on a finer mesh, with the empty bands raised by HSE06's shift. Tauc's line is fitted where α is 30,000 to 200,000 per cm, and no gap is given where it ends well below the cells' lowest transitions. The index is at 633 nm, from ε∞ in a finite field, with that spectrum's dispersion.", "check_against_measurements": {"summary": "Against measurements on dense films and bulk glasses of oxides and oxynitrides, this method's mean error, and its root-mean-square error in a change, were: density 1% low and 5% (45 cases); Young's modulus 18% low and 21% (29 cases); index 1% high and 3% (34 cases); dielectric constant κ 3% low and 37% (76 cases); Tauc gap 13% low and 23% (31 cases, and 1 with no value). Over amorphous materials of all sorts, they were 1% high and 2% for 50 bond lengths, and 1% high and 13% for 53 coordination numbers. No formation energy or thermal conductivity was compared.", "properties": {"density": {"bar": "met", "least_change_taken_as_resolved": "12%"}, "Young's modulus": {"bar": "missed, with an error in a change of 21% (23% among films), against a bar of 11% and 64% for predicting no change", "least_change_taken_as_resolved": "26%"}, "refractive index": {"bar": "missed, with an error in a change of 4.1% among films, against a bar of 3.5% and 19% for predicting no change", "least_change_taken_as_resolved": "7%"}, "dielectric constant κ": {"bar": "missed, with an error in a change of 37% (45% among films), against a bar of 15% and 90% for predicting no change", "least_change_taken_as_resolved": "57%"}, "Tauc gap": {"bar": "missed, with an error in a change of 23%, against a bar of 9% and 39% for predicting no change", "least_change_taken_as_resolved": "26%"}, "mean bond length": {"bar": "missed, with an error in a change of 2.7% among films, against a bar of 2% and 22% for predicting no change", "least_change_taken_as_resolved": "4%"}, "mean coordination number": {"bar": "missed, with an error in a change of 13% (15% among films), against a bar of 10% and 69% for predicting no change", "least_change_taken_as_resolved": "17%"}}}, "known_limit": "In the comparison with measurements, five of nine films with much La or Zr had a calculated κ of 1.6 to 1.8 times the measured one, though two of LaLuO₃ had a third too little. So a rise in κ that comes from adding either may not be real.", "atoms_in_the_cell": {"Al": 5, "La": 30, "O": 60, "Y": 5}, "density_g_per_cm3": 5.766, "youngs_modulus_gpa": 87.037, "mean_coordination": 6.05, "mean_bond_length_angstrom": 2.373, "formation_energy_ev_per_atom": -3.649, "static_dielectric_constant": 22.705, "refractive_index": 2.018, "tauc_gap_ev": 5.088, "bulk_modulus_gpa": 85.26, "shear_modulus_gpa": 32.724, "electronic_dielectric_constant": 3.953, "hse06_gap_between_levels_at_gamma_ev": 4.854, "failures": [], "structure_from_the_learned_potential": {"cubic_cell_side_angstrom": 11.81, "positions_angstrom": {"Al": [[2.131, 1.453, 10.877], [4.398, 0.581, 6.405], [0.844, 6.921, 0.564], [4.797, 4.143, 3.049], [3.798, 9.436, 3.962]], "La": [[2.043, 9.221, 6.784], [6.751, 9.022, 9.8], [1.306, 4.347, 3.652], [7.449, 5.998, 7.125], [9.421, 8.824, 0.942], [7.364, 0.336, 8.006], [0.364, 8.854, 3.467], [8.977, 6.209, 3.635], [9.194, 11.506, 4.355], [11.348, 0.793, 8.352], [0.255, 0.422, 1.351], [6.823, 5.981, 0.025], [6.019, 9.231, 6.171], [6.424, 10.056, 1.922], [0.981, 0.548, 4.791], [10.023, 9.505, 7.224], [0.143, 6.208, 6.794], [3.371, 9.242, 0.339], [10.785, 3.778, 0.516], [9.816, 6.681, 9.689], [3.943, 5.931, 6.304], [9.056, 0.367, 11.282], [3.707, 6.885, 9.538], [4.242, 0.961, 2.908], [5.31, 3.513, 9.19], [7.814, 2.73, 2.308], [2.387, 2.891, 7.32], [10.186, 3.276, 5.585], [2.893, 4.277, 0.192], [0.502, 9.439, 10.292]], "O": [[2.064, 0.591, 2.672], [6.498, 1.087, 1.442], [4.136, 8.156, 5.144], [0.244, 2.25, 6.728], [3.848, 1.967, 10.976], [2.278, 7.113, 7.476], [7.183, 4.974, 9.273], [0.039, 2.505, 3.839], [1.003, 10.714, 8.296], [6.908, 7.328, 5.028], [11.382, 8.075, 8.609], [11.376, 11.025, 3.273], [8.543, 10.492, 2.446], [4.24, 1.48, 7.945], [9.857, 1.735, 1.228], [9.344, 4.75, 10.954], [11.202, 7.426, 11.5], [5.278, 7.915, 11.182], [4.25, 8.571, 2.468], [0.811, 5.38, 1.469], [3.402, 3.414, 2.279], [1.902, 11.528, 11.221], [8.564, 1.933, 4.333], [5.969, 5.054, 2.101], [4.116, 5.407, 4.035], [10.791, 10.618, 11.748], [10.842, 11.519, 6.097], [6.095, 0.775, 6.063], [5.464, 11.089, 9.473], [5.46, 7.544, 7.836], [8.387, 7.992, 8.103], [4.825, 4.993, 10.979], [5.105, 10.622, 4.015], [3.929, 10.753, 6.945], [8.19, 4.605, 5.261], [7.194, 1.802, 10.043], [4.508, 11.113, 0.949], [5.714, 2.822, 3.725], [1.302, 8.503, 1.269], [8.049, 10.414, 6.206], [10.296, 2.046, 10.115], [0.004, 8.317, 5.773], [5.674, 4.286, 6.851], [11.104, 5.321, 4.724], [2.218, 6.584, 11.306], [1.174, 2.511, 0.095], [7.244, 7.643, 1.988], [9.343, 11.15, 8.911], [3.362, 4.644, 8.548], [2.879, 9.22, 9.741], [1.881, 4.786, 5.87], [2.216, 10.003, 4.447], [9.156, 4.631, 2.025], [1.737, 1.5, 9.163], [8.41, 2.297, 7.299], [7.323, 10.555, 11.543], [9.96, 4.997, 7.824], [8.231, 7.7, 11.04], [3.223, 1.358, 5.344], [10.289, 7.848, 2.777]], "Y": [[5.55, 6.988, 3.317], [3.259, 11.392, 9.021], [5.635, 0.58, 11.319], [8.848, 3.435, 9.224], [6.823, 2.838, 5.632]]}}, "structure_relaxed_by_dft": {"cubic_cell_side_angstrom": 11.801, "positions_angstrom": {"Al": [[2.128, 1.45, 10.866], [4.414, 0.579, 6.397], [0.849, 6.912, 0.573], [4.772, 4.136, 3.046], [3.791, 9.437, 3.965]], "La": [[2.04, 9.205, 6.806], [6.754, 9.005, 9.788], [1.302, 4.328, 3.646], [7.448, 5.989, 7.126], [9.437, 8.815, 0.952], [7.374, 0.344, 7.994], [0.364, 8.843, 3.476], [8.932, 6.207, 3.616], [9.173, 11.505, 4.346], [11.349, 0.825, 8.357], [0.252, 0.425, 1.366], [6.849, 5.963, 0.058], [6.017, 9.221, 6.181], [6.416, 10.038, 1.9], [0.978, 0.53, 4.8], [10.032, 9.523, 7.226], [0.142, 6.186, 6.781], [3.368, 9.221, 0.337], [10.769, 3.784, 0.538], [9.806, 6.691, 9.678], [3.947, 5.926, 6.285], [9.046, 0.376, 11.287], [3.707, 6.874, 9.532], [4.238, 0.948, 2.895], [5.323, 3.514, 9.195], [7.787, 2.726, 2.321], [2.406, 2.893, 7.31], [10.171, 3.259, 5.57], [2.904, 4.264, 0.187], [0.502, 9.44, 10.279]], "O": [[2.069, 0.549, 2.675], [6.505, 1.088, 1.418], [4.144, 8.144, 5.13], [0.243, 2.298, 6.745], [3.847, 1.947, 10.959], [2.279, 7.09, 7.474], [7.196, 4.986, 9.276], [0.033, 2.476, 3.808], [0.992, 10.726, 8.265], [6.885, 7.301, 5.03], [11.387, 8.065, 8.596], [11.363, 11.007, 3.283], [8.53, 10.477, 2.439], [4.278, 1.484, 7.933], [9.844, 1.752, 1.247], [9.371, 4.755, 10.925], [11.211, 7.421, 11.482], [5.279, 7.923, 11.183], [4.231, 8.57, 2.466], [0.801, 5.37, 1.472], [3.385, 3.395, 2.277], [1.887, 11.518, 11.205], [8.537, 1.929, 4.345], [5.944, 5.046, 2.103], [4.082, 5.409, 4.012], [10.789, 10.619, 11.742], [10.803, 11.566, 6.095], [6.111, 0.754, 6.045], [5.484, 11.077, 9.432], [5.45, 7.525, 7.832], [8.38, 7.999, 8.089], [4.843, 4.977, 10.998], [5.106, 10.616, 3.994], [3.929, 10.746, 6.933], [8.164, 4.596, 5.236], [7.195, 1.809, 10.029], [4.502, 11.104, 0.922], [5.686, 2.819, 3.733], [1.304, 8.487, 1.285], [8.053, 10.382, 6.201], [10.287, 2.052, 10.117], [0.001, 8.301, 5.768], [5.661, 4.289, 6.86], [11.089, 5.309, 4.717], [2.225, 6.58, 11.309], [1.169, 2.515, 0.084], [7.242, 7.624, 2.002], [9.354, 11.143, 8.914], [3.344, 4.625, 8.576], [2.877, 9.216, 9.708], [1.887, 4.779, 5.858], [2.211, 9.99, 4.466], [9.046, 4.657, 1.962], [1.752, 1.501, 9.149], [8.393, 2.32, 7.298], [7.303, 10.565, 11.519], [9.948, 5.014, 7.819], [8.234, 7.707, 11.042], [3.226, 1.349, 5.344], [10.294, 7.811, 2.776]], "Y": [[5.527, 6.987, 3.314], [3.27, 11.388, 9.011], [5.64, 0.57, 11.29], [8.848, 3.44, 9.222], [6.799, 2.838, 5.631]]}}, "run_times": ["melt and quench on the learned potential PET-MAD-S 1.6 (with VASP's single points, to correct its pressure), 6 runs (100 atoms): 5,795 to 9,196 s each on 4 vCPUs (AMD EPYC).", "r²SCAN+rVV10 relaxation in VASP, 6 runs (100 atoms): 743 to 2,549 s each on 16 vCPUs (AMD EPYC, Intel Xeon).", "r²SCAN response to a field in VASP, 4 runs (100 atoms): 2,498 to 5,116 s each on 16 vCPUs (AMD EPYC, Intel Xeon).", "r²SCAN+rVV10 force constants in VASP, 4 runs (100 atoms): 1,904 to 2,519 s each on 16 vCPUs (AMD EPYC, Intel Xeon).", "r²SCAN+rVV10 elastic constants in VASP, 6 runs (100 atoms): 2,503 to 3,330 s each on 16 vCPUs (AMD EPYC, Intel Xeon).", "HSE06 levels in VASP, 4 runs (100 atoms): 437 to 807 s each on 16 vCPUs (AMD EPYC, Intel Xeon).", "r²SCAN optical spectrum in VASP, 4 runs (100 atoms): 1,465 to 1,687 s each on 16 vCPUs (AMD EPYC, Intel Xeon).", "r²SCAN response to a field in VASP (again, by damped steps, as the Born charges had missed their sum rule) (100 atoms): 4,528 s on 16 vCPUs (AMD EPYC)."]}